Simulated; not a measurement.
{"formula": "Rh2S3", "space_group": "R-3c", "property": "relaxed structure and formation energy", "method": {"name": "r²SCAN", "program": "dft", "known_error": "On compounds other than oxides and halides in our tests, it missed measured formation enthalpies by 0.06 eV per atom and volumes by 1.6% on average. Its competing phases and elements may have used any of our builds. Put on one zero, their energies agreed within 0.13 meV per atom in nine of ten, but about one magnetic run in fifty ended in another state."}, "notes": ["A learned potential took the relaxation's first steps, and DFT finished it. No distortion of lower symmetry was looked for, except any that an order of spins or orbitals brings, so the crystal may be unstable against one.", "The hull is built from a list of measured and predicted phases of these elements, in the same method. Most of those were relaxed by a learned potential and then loosely by DFT, which in a few left the potential's cell as it was.", "In our tests the cohesive energies of 22 transition metals missed by 0.4 eV per atom on average, and a compound carries its elements' errors in proportion.", "The formation energy is relative to fcc Rh and orthorhombic S₈.", "The relaxed crystal is itself among the listed phases, one from the Materials Project."], "caution": "Some of these results are doubtful; see the notes after them.", "values": {"formation_energy_eV_per_atom": -0.627, "energy_above_hull_meV_per_atom": 0, "cohesive_energy_eV_per_atom": 4.58, "band_gap_eV": 0.67, "gap_is_direct": false, "least_direct_gap_eV": 0.83, "density_g_per_cm3": 6.14, "volume_Å3_per_atom": 16.33, "magnetic_order": "none", "dimensions_of_bonding": 3, "is_polar": false, "nearest_neighbours_Å": {"Rh–S": 2.35}, "neighbours": {"Rh": "6 S (3 at 2.35 and 3 at 2.39 Å) [RhS₆ octahedron, angles 81 to 101°]", "S": "4 Rh (2 at 2.35 and 2 at 2.39 Å)"}, "shortest_distances_of_other_pairs_Å": {"Rh–Rh": 3.16}, "lowest_mixture_of_other_formulas": [{"formula": "Rh3S4", "space_group": "C2/m", "share_of_atoms": 0.7, "formation_energy_eV_per_atom": -0.619, "structure_is_from": "the Materials Project"}, {"formula": "RhS2", "space_group": "Pnma", "share_of_atoms": 0.3, "formation_energy_eV_per_atom": -0.568, "structure_is_by_analogy": true}], "energy_above_that_mixture_meV_per_atom": -23}, "measured": ["Measured on Rh2S3 (orthorhombic, Pbcn): band gap 0.8 eV (thermal gap).", "Measured on Rh2S3 (Pbcn): band gap 0.8 eV (300 K, thermal activation).", "Measured on Rh2S3 (Pbcn): cohesive energy 4.61 eV per atom.", "Measured on Rh2S3 (orthorhombic, Pbcn): density 6.4 g/cm³.", "Measured on Rh2S3 (Pbcn): density 6.4 g/cm³ (298 K).", "Measured on Rh2S3 (orthorhombic, Pbcn): formation enthalpy -243 kJ/mol (298 K).", "Measured on Rh2S3 (Pbcn): formation enthalpy -262.8 kJ/mol (298 K).", "Measured on Rh2S3 (Pbcn): volume 15.54 Å³/atom (diffraction)."], "structure": {"cell": {"a": 5.98, "c": 15.823}, "sites": [["Rh", "12c", 0, 0, 0.1502], ["S", "18e", 0.3003, 0, 0.25]], "relaxed_in": "r²SCAN", "before_relaxation": {"source": "a calculated one from the Materials Project", "space_group": "R-3c", "cell": {"a": 5.985, "c": 15.785}, "sites": [["Rh", "12c", 0, 0, 0.1499], ["S", "18e", 0.2998, 0, 0.25]]}}, "notes_on_the_results": {"notes": ["With a gap as narrow as this crystal's, r²SCAN can put the wrong valley lowest, as it does in Ge.", "Through its 6 S, Rh shares a face with 1 Rh, edges with 3 Rh, and corners with 9 Rh (Rh–S–Rh 119 to 133°).", "Another structure of this formula, a measured one (COD 9007492) in space group Pbcn, lies 1 meV per atom above the crystal, which counts as a tie, and its volume is about 4% smaller.", "No moments survive from a start with parallel spins.", "The band gap is indirect, from Γ to the zone-boundary point k = (0, 0.5, 1). The least direct gap lies at Γ. Here k is in the reciprocal axes of the conventional cell.", "At its size, the gap in r²SCAN is typically 20 to 40% too narrow, by our tests, and can be under half the real one."]}, "run_times": {"relaxation_and_ground_state": ["The learned potential PET-MAD, first guess at the structure, which DFT may not use (10 atoms): 15 s on 4 vCPUs (AMD EPYC).", "r²SCAN single point, 3 runs (10 atoms): from 9 s (4×4×4 k-mesh, spin-polarised) to 11 s (320 k-points) on 4 vCPUs (AMD EPYC), summing to 31 s.", "r²SCAN relaxation (10 atoms, 5×5×5 k-mesh, 6 steps): 9 s on 4 vCPUs (AMD EPYC).", "r²SCAN single point with band energies, 3 runs (10 atoms, 162 k-points): from 10 s (bands at 15 k-points) to 17 s (bands at 101 k-points) on 4 vCPUs (AMD EPYC), summing to 38 s.", "Together these used 6.2 vCPU-minutes."]}}